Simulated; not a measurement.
{"formula": "GdCr3(BO3)4", "space_group": "R32", "property": "piezoelectric response", "method": {"name": "r²SCAN+U (U = 1 eV on Cr), from the Berry phases and stresses of strained cells, the Born charges and the vibrations at Γ, at 0 K, with those charges from Berry phases, and with the electronic permittivity in HSE06, in its magnetic order", "program": "dft", "known_error": "In our tests of r²SCAN on three crystals like wurtzite, d₃₃ was 2 to 20% from the measured one, and a soft crystal's coefficients, or those whose electrons' and atoms' parts largely cancel, can be much further off; none of those tests was on a magnet."}, "notes": ["Perturbation theory here doesn't take r²SCAN with spin, so the electronic permittivity, on which k² and g rest in part, is HSE06's. In our tests HSE06's electronic permittivity was 5% below the measured one in MnO, and 7 to 25% below PBEsol+U's in four oxides.", "The coefficients are the independent ones of one domain, in Voigt's notation, with x along a and y in the plane of a and b. e is for a held strain, and d for a free crystal. Both change sign in the inverted crystal.", "The remaining notes are on the crystal's structure and ground state.", "In our tests on oxides, the gap in r²SCAN with a U missed measured ones by 0.5 eV on average, and was about as often too wide as too narrow.", "r²SCAN+U can choose the wrong magnetic order, or give one to a crystal that really has none."], "structure": {"cell": {"a": 9.497, "c": 7.505}, "sites": [["Gd", "3a", 0, 0, 0], ["Cr", "9d", 0.4448, 0, 0], ["B", "3b", 0, 0, 0.5], ["B", "9e", 0.5567, 0, 0.5], ["O", "9e", 0.145, 0, 0.5], ["O", "9e", 0.4112, 0, 0.5], ["O", "18f", 0.0289, 0.8139, 0.1832]], "relaxed_in": "r²SCAN+U (U = 1 eV on Cr)", "starting_structure": "a calculated one from the Materials Project"}, "values": {"largest_longitudinal_e_C_per_m2": 0.67, "largest_longitudinal_d_pC_per_N": 6.1, "largest_shear_d_pC_per_N": 15.2, "size_of_hydrostatic_d_pC_per_N": 0.0, "largest_longitudinal_g_mV_m_per_N": 60.3, "largest_thickness_coupling_k2_percent": 1.3, "largest_shear_thickness_coupling_k2_percent": 7.9, "largest_clamped_film_e31f_C_per_m2": 1.18, "largest_harvesting_figure_GPa": 15.5, "e_C_per_m2": {"e11": -0.67, "e14": 0.35}, "d_pC_per_N": {"d11": -6.1, "d14": 12.7}, "elastic_constants_GPa": {"C11": 378, "C12": 179, "C13": 118, "C33": 228, "C44": 67.9, "C14": 42.5}}, "ground_state": {"method": "r²SCAN+U", "program": "dft", "energy_above_hull_meV_per_atom": 9, "magnetic_order": "ferromagnetic"}, "notes_on_the_results": {"notes": ["The longitudinal e is largest in size along a, at −0.67 C/m². Of that, +0.29 comes from the electrons with the atoms held, and −0.96 from the atoms' shifts, to which the vibration at 92 cm⁻¹ (58% Gd, 25% O and 14% Cr, by kinetic energy) gives −0.70.", "A plate's most nearly longitudinal thickness vibration has a coupling k² of up to 1.3%, with the plate's normal along a. Along it, the static permittivity with the cell held is 10.0, and the stiffness against stretching is 378 GPa. A shear thickness vibration's k² is up to 7.9%, with the normal along (x, y, z) = (0.00, −0.88, 0.48). Its motion is along (x, y, z) = (1.00, 0.00, 0.00), with an e of 0.66 C/m² in size and a stiffness at zero field of 56.5 GPa. The static permittivity along that normal is 10.4.", "In a film that its substrate holds in the plane, the transverse coefficient e₃₁,f, which is the charge on its faces for a stretch in the plane, is up to 1.18 C/m² in size, with the film's normal along a. With that normal, e₃₁,f is +1.18 C/m² for a stretch along (x, y, z) = (0.00, 0.92, 0.40), against +0.03 for one across that. Of the +1.18, −0.41 comes from the electrons with the atoms held, and +1.59 from the atoms' shifts, to which the vibration at 92 cm⁻¹ (58% Gd, 25% O and 14% Cr, by kinetic energy) gives +1.21. The harvesting figure e₃₁,f²/ε is up to 15.5 GPa, with the normal along a, where the film's relative permittivity is 10.1.", "In size, the largest longitudinal d is 6.1 pC/N, along a. The largest voltage coefficient g of a plate with electrodes on its faces, which is d over the free crystal's permittivity, both along its normal, is 60.3 mV m/N, along a. The largest shear coefficient of any cut is 15.2 pC/N in size, with the field along (x, y, z) = (0.00, 0.93, 0.37), and the shear in the plane normal to the field. The crystal isn't polar, so an equal pressure on all sides gives no polarisation.", "For comparison, the crystal was relaxed again and calculated wholly in PBEsol, with a U of 2.8 eV on Cr. Its volume there is 0.6% smaller. Its gap on the k-mesh is then 2.18 eV. That gives a largest longitudinal e of 0.67 C/m² and d of 7.3 pC/N. That relaxation, and any run in PBEsol with phonons or Berry phases, count in this record's times, but not in its values."]}, "run_times": {"this_property": ["r²SCAN+U finite-difference Γ-point phonons with their ground state (20 atoms, 54 k-points, spin-polarised): 2.5 min on 16 vCPUs (AMD EPYC).", "r²SCAN+U single point with Berry-phase polarisation, 14 runs (20 atoms, 4×4×4 k-mesh, spin-polarised): 19 to 41 s each on 4 vCPUs (AMD EPYC), summing to 7.2 min.", "r²SCAN+U single point with Berry-phase polarisation, 16 runs (20 atoms, 4×4×4 k-mesh, spin-polarised): 10 to 21 s each on 16 vCPUs, summing to 4.3 min.", "HSE06 single point (20 atoms, 3×3×3 k-mesh, spin-polarised): 24 s on 16 vCPUs (AMD EPYC).", "HSE06 DFPT permittivity and Born charges with their ground state (20 atoms, 3×3×3 k-mesh, further k-points of its own for the field's response, spin-polarised): 2.0 min on 32 vCPUs (AMD EPYC).", "PBEsol+U single point, 2 runs (20 atoms, spin-polarised): 9 s (54 k-points) and 31 s (6×6×6 k-mesh) on 4 vCPUs (AMD EPYC).", "PBEsol+U relaxation (20 atoms, 54 k-points, spin-polarised, 6 steps): 25 s on 4 vCPUs (AMD EPYC).", "PBEsol+U single point with band energies, 2 runs (20 atoms, 6×6×6 k-mesh, spin-polarised): 13 s (bands at 25 k-points) and 18 s (bands at 63 k-points) on 16 vCPUs (AMD EPYC).", "PBEsol+U DFPT Γ-point phonons, permittivity and Born charges with their ground state (20 atoms, 100 k-points, further k-points of its own for the field's response, spin-polarised): 1.9 min on 16 vCPUs (AMD EPYC).", "PBEsol+U single point with Berry-phase polarisation, 5 runs (20 atoms, 4×4×4 k-mesh, spin-polarised): 14 to 22 s each on 4 vCPUs (AMD EPYC), summing to 98 s.", "Together these used 4.3 vCPU-hours."]}}